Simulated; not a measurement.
{"material": "amorphous Ta₉₁Hf₉ oxide", "family": "optical oxide films and glasses", "design": {"base": "Ta", "second": "Hf", "second_percent": 9, "third": null, "third_percent": 0, "fourth": null, "fourth_percent": 0}, "nominal_atomic_percent": {"Hf": 2.6, "O": 71.06, "Ta": 26.34}, "method": "One cell of this glass, which learned potentials quenched from the melt and DFT then relaxed. One cell's values scatter about the glass's. Springs kept the hot anions from pairing. So fast a quench leaves more disorder than a real glass has, and the composition may really crystallise or unmix. VASP then calculated the cells in r²SCAN+rVV10 at one k-point, without spin. A cell counts as relaxed if no force is over 0.15 eV/Å. A learned potential proposes how the ions follow a strain or a field, and directions in which it slides are pinned. That can leave one cell's modulus a fifth too high. The moduli are Voigt's averages, an upper bound. Neighbours are counted within 1.32 times the cation's usual distance to its three nearest anions, and their means are over the cations. The mean bond length averages each kind of bond's median. The formation energy is from the elements' crystals and molecules, whose runs had their own cutoff and k-meshes, with no correction. The electrons' responses are plain r²SCAN's. The spectrum is of independent electrons on a finer mesh, with the empty bands raised by HSE06's shift. Tauc's line is fitted where α is 30,000 to 200,000 per cm, and no gap is given where it ends well below the cells' lowest transitions. The index is at 633 nm, from ε∞ in a finite field, with that spectrum's dispersion.", "check_against_measurements": {"summary": "Against measurements on dense films and bulk glasses of oxides and oxynitrides, this method's mean error, and its root-mean-square error in a change, were: density 1% low and 5% (45 cases); Young's modulus 18% low and 21% (29 cases); index 1% high and 3% (34 cases); dielectric constant κ 3% low and 37% (76 cases); Tauc gap 13% low and 23% (31 cases, and 1 with no value). Over amorphous materials of all sorts, they were 1% high and 2% for 50 bond lengths, and 1% high and 13% for 53 coordination numbers. No formation energy or thermal conductivity was compared.", "properties": {"density": {"bar": "met", "least_change_taken_as_resolved": "12%"}, "Young's modulus": {"bar": "missed, with an error in a change of 21% (23% among films), against a bar of 11% and 64% for predicting no change", "least_change_taken_as_resolved": "26%"}, "refractive index": {"bar": "missed, with an error in a change of 4.1% among films, against a bar of 3.5% and 19% for predicting no change", "least_change_taken_as_resolved": "7%"}, "dielectric constant κ": {"bar": "missed, with an error in a change of 37% (45% among films), against a bar of 15% and 90% for predicting no change", "least_change_taken_as_resolved": "57%"}, "Tauc gap": {"bar": "missed, with an error in a change of 23%, against a bar of 9% and 39% for predicting no change", "least_change_taken_as_resolved": "26%"}, "mean bond length": {"bar": "missed, with an error in a change of 2.7% among films, against a bar of 2% and 22% for predicting no change", "least_change_taken_as_resolved": "4%"}, "mean coordination number": {"bar": "missed, with an error in a change of 13% (15% among films), against a bar of 10% and 69% for predicting no change", "least_change_taken_as_resolved": "17%"}}}, "atoms_in_the_cell": {"Hf": 2, "O": 69, "Ta": 26}, "density_g_per_cm3": 8.148, "youngs_modulus_gpa": 140.551, "mean_coordination": 6.0, "mean_bond_length_angstrom": 1.994, "formation_energy_ev_per_atom": -3.111, "static_dielectric_constant": 22.595, "refractive_index": 2.193, "tauc_gap_ev": 4.634, "bulk_modulus_gpa": 103.414, "shear_modulus_gpa": 55.184, "electronic_dielectric_constant": 4.604, "hse06_gap_between_levels_at_gamma_ev": 4.522, "failures": [], "structure_from_the_learned_potential": {"cubic_cell_side_angstrom": 10.869, "positions_angstrom": {"Hf": [[1.704, 7.993, 6.163], [9.886, 3.676, 7.14]], "O": [[8.529, 4.625, 8.255], [2.944, 0.619, 8.451], [6.957, 0.718, 6.038], [3.159, 6.232, 6.2], [1.822, 1.534, 6.455], [6.043, 3.81, 5.026], [0.398, 4.296, 8.567], [0.031, 6.375, 3.631], [9.295, 4.695, 5.477], [10.762, 3.624, 0.556], [0.868, 3.681, 5.898], [10.082, 10.3, 8.311], [6.123, 8.192, 0.133], [8.377, 7.047, 4.105], [7.605, 8.761, 2.087], [4.181, 1.395, 10.749], [5.275, 2.071, 8.281], [2.521, 7.971, 1.874], [2.627, 3.395, 8.496], [2.765, 2.999, 3.478], [1.228, 1.525, 9.996], [4.96, 9.701, 6.515], [0.364, 7.95, 8.107], [5.323, 10.375, 9.296], [9.742, 0.285, 5.667], [9.655, 6.963, 1.248], [10.364, 1.737, 7.77], [1.639, 9.82, 9.619], [0.436, 8.965, 2.685], [2.986, 8.423, 7.659], [0.977, 7.185, 0.0], [8.919, 9.401, 0.144], [1.188, 0.386, 4.045], [1.809, 0.287, 1.497], [7.045, 5.847, 10.245], [3.748, 9.781, 0.961], [8.572, 7.571, 9.387], [5.222, 3.758, 1.996], [5.854, 6.759, 5.053], [4.421, 5.866, 0.928], [4.331, 1.35, 5.746], [6.611, 9.365, 4.428], [6.211, 1.204, 3.752], [10.396, 8.42, 5.544], [1.197, 9.978, 6.608], [6.101, 7.669, 8.186], [6.808, 0.48, 0.722], [7.004, 6.338, 1.86], [8.169, 3.991, 1.417], [0.109, 2.813, 3.36], [8.366, 2.482, 6.5], [8.01, 9.614, 7.256], [9.191, 10.448, 3.227], [5.921, 5.232, 7.295], [3.97, 10.453, 3.632], [9.419, 1.254, 1.222], [0.64, 6.158, 6.344], [2.2, 8.72, 4.441], [7.673, 1.042, 8.943], [4.996, 7.996, 2.688], [3.535, 3.829, 6.32], [3.717, 8.047, 9.915], [8.642, 6.935, 6.919], [1.818, 5.563, 2.08], [4.014, 5.294, 3.802], [2.269, 6.043, 8.671], [8.472, 2.656, 3.568], [6.34, 3.158, 10.495], [2.651, 3.69, 0.461]], "Ta": [[7.289, 6.014, 8.271], [1.005, 0.374, 7.905], [8.309, 10.497, 1.454], [9.787, 6.43, 5.146], [6.656, 7.726, 3.601], [0.64, 7.139, 1.967], [1.454, 2.318, 4.565], [1.84, 7.783, 9.361], [10.546, 10.071, 4.441], [3.688, 2.068, 7.359], [4.828, 5.264, 5.529], [4.484, 7.796, 0.877], [7.208, 2.363, 4.871], [7.996, 7.514, 0.515], [9.635, 2.906, 1.966], [5.356, 10.781, 4.926], [2.756, 0.182, 10.742], [3.366, 4.495, 2.182], [1.287, 3.374, 10.111], [8.573, 0.624, 7.348], [6.464, 4.597, 0.895], [9.345, 8.468, 7.932], [2.47, 9.722, 2.736], [4.807, 8.955, 8.212], [6.006, 1.333, 9.98], [2.021, 4.888, 7.165]]}}, "structure_relaxed_by_dft": {"cubic_cell_side_angstrom": 10.791, "positions_angstrom": {"Hf": [[1.643, 7.902, 6.151], [9.797, 3.639, 7.089]], "O": [[8.434, 4.521, 8.238], [2.96, 0.597, 8.413], [6.887, 0.703, 5.964], [3.081, 6.217, 6.102], [1.804, 1.517, 6.446], [6.053, 3.863, 4.928], [0.392, 4.298, 8.487], [0.087, 6.444, 3.689], [9.203, 4.583, 5.38], [10.693, 3.633, 0.536], [0.858, 3.655, 5.878], [9.981, 10.196, 8.24], [6.083, 8.159, 0.131], [8.317, 6.935, 4.03], [7.578, 8.698, 2.063], [4.203, 1.438, 10.697], [5.282, 2.052, 8.217], [2.508, 7.891, 1.925], [2.628, 3.367, 8.418], [2.8, 2.966, 3.428], [1.217, 1.533, 9.894], [4.916, 9.668, 6.493], [0.381, 7.877, 8.029], [5.28, 10.323, 9.295], [9.729, 0.275, 5.64], [9.576, 6.828, 1.244], [10.28, 1.728, 7.744], [1.603, 9.762, 9.54], [0.376, 8.985, 2.449], [2.968, 8.364, 7.589], [0.974, 7.111, 0.001], [8.897, 9.296, 0.114], [1.181, 0.456, 3.982], [1.815, 0.403, 1.45], [7.015, 5.824, 10.207], [3.674, 9.718, 0.959], [8.525, 7.486, 9.269], [5.196, 3.677, 1.993], [5.814, 6.78, 5.073], [4.397, 5.81, 0.917], [4.262, 1.364, 5.648], [6.585, 9.325, 4.375], [6.083, 1.22, 3.689], [10.166, 8.345, 5.672], [1.162, 9.899, 6.568], [6.059, 7.604, 8.142], [6.856, 0.516, 0.755], [6.928, 6.3, 1.875], [8.134, 3.963, 1.487], [0.159, 2.915, 3.365], [8.288, 2.448, 6.447], [7.901, 9.515, 7.167], [9.173, 10.314, 3.265], [5.806, 5.165, 7.278], [3.841, 10.24, 3.684], [9.514, 1.203, 1.215], [0.572, 6.084, 6.339], [1.733, 8.782, 4.39], [7.658, 1.015, 8.884], [4.948, 7.949, 2.688], [3.516, 3.809, 6.235], [3.7, 8.003, 9.844], [8.495, 6.785, 6.855], [1.773, 5.483, 2.073], [4.008, 5.305, 3.746], [2.292, 5.99, 8.623], [8.464, 2.461, 3.526], [6.356, 3.17, 10.399], [2.667, 3.683, 0.422]], "Ta": [[7.216, 5.932, 8.226], [0.984, 0.37, 7.886], [8.359, 10.41, 1.465], [9.668, 6.341, 5.139], [6.617, 7.666, 3.56], [0.627, 7.078, 1.957], [1.491, 2.317, 4.552], [1.831, 7.733, 9.296], [10.571, 9.932, 4.457], [3.696, 2.055, 7.303], [4.805, 5.255, 5.482], [4.452, 7.735, 0.886], [7.143, 2.342, 4.797], [7.963, 7.467, 0.473], [9.626, 2.877, 1.967], [5.293, 10.681, 4.868], [2.788, 0.239, 10.608], [3.356, 4.444, 2.161], [1.283, 3.393, 10.019], [8.504, 0.602, 7.251], [6.439, 4.57, 0.936], [9.272, 8.394, 7.774], [2.356, 9.715, 2.628], [4.779, 8.901, 8.188], [6.043, 1.342, 9.94], [2.005, 4.846, 7.113]]}}, "run_times": ["melt and quench on the learned potential PET-MAD-S 1.6 (with VASP's single points, to correct its pressure), 6 runs (97 to 100 atoms): 2,884 to 7,068 s each on 4 vCPUs (AMD EPYC, Intel Xeon).", "r²SCAN+rVV10 relaxation in VASP, 6 runs (97 to 100 atoms): 378 to 1,340 s each on 16 vCPUs (AMD EPYC).", "r²SCAN response to a field in VASP, 4 runs (97 to 100 atoms): 1,518 to 2,624 s each on 16 vCPUs (AMD EPYC).", "r²SCAN response to a field in VASP (again, by damped steps, as the Born charges had missed their sum rule) (100 atoms): 3,429 s on 16 vCPUs (AMD EPYC).", "r²SCAN+rVV10 force constants in VASP, 4 runs (97 to 100 atoms): 448 to 816 s each on 16 vCPUs (AMD EPYC).", "r²SCAN+rVV10 elastic constants in VASP, with no result: 831 s on 16 vCPUs (Intel Xeon).", "HSE06 levels in VASP, 4 runs (97 to 100 atoms): 226 to 358 s each on 16 vCPUs (AMD EPYC).", "r²SCAN optical spectrum in VASP, 4 runs (97 to 100 atoms): 769 to 919 s each on 16 vCPUs (AMD EPYC).", "r²SCAN+rVV10 elastic constants in VASP, 5 runs (97 to 100 atoms): 601 to 1,476 s each on 16 vCPUs (AMD EPYC)."]}